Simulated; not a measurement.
{"formula": "C3H10Cl2N2Pt", "space_group": "Pbcm", "property": "relaxed structure and formation energy", "method": {"name": "r²SCAN+rVV10", "program": "dft", "known_error": "On molecular and organic crystals with hydrogen in our tests, none with a Hubbard U, it put 14 formation energies 0.1 eV per atom below their measured enthalpies, and made volumes 5% too small, on average. Its competing phases and elements may have used any of our builds. Put on one zero, their energies agreed within 0.13 meV per atom in nine of ten, but about one magnetic run in fifty ended in another state."}, "notes": ["The values with spin–orbit coupling rest on a further run, with no atom moved. All the others leave it out.", "The hull is built from a list of measured and predicted phases of these elements, in the same method. Most of those were relaxed by a learned potential and then loosely by DFT, which in a few left the potential's cell as it was.", "In our tests the cohesive energies of 22 transition metals missed by 0.4 eV per atom on average, and a compound carries its elements' errors in proportion.", "The formation energy leaves out zero-point energy, which matters with so much hydrogen, and in our tests those of compounds rich in N–H bonds lay 0.06 to 0.19 eV per atom below their measured enthalpies.", "The cohesive energy is relative to free atoms, and not to free molecules.", "An organic compound can lie far above the hull and still keep, since its bonds change only over high barriers.", "The groups are judged by their atoms' distances, and leave out bonds to metals.", "A label such as H1 counts that element's sites, in the structure's order.", "The formation energy is relative to N₂ molecules, H₂ molecules, fcc Pt, graphite and Cl₂ molecules.", "Our list of phases has no other structure of this formula, so none was compared.", "In a crystal of molecules, the gap in r²SCAN+rVV10 was typically 35 to 45% narrower than by G₀W₀ in our tests."], "values": {"formation_energy_eV_per_atom": -0.367, "energy_above_hull_meV_per_atom": 139, "cohesive_energy_eV_per_atom": 3.97, "band_gap_eV": 2.27, "gap_is_direct": true, "least_direct_gap_eV": 2.27, "density_g_per_cm3": 3.11, "volume_Å3_per_atom": 10.08, "magnetic_order": "none", "formation_energy_with_spin_orbit_eV_per_atom": -0.364, "band_gap_with_spin_orbit_eV": 2.17, "least_direct_gap_with_spin_orbit_eV": 2.17, "covalent_groups_of_non_metals_per_formula_unit": {"C3H10N2": 1}, "dimensions_of_bonding": 0, "is_polar": false, "nearest_neighbours_Å": {"N–H": 1.02, "H–C": 1.09, "N–Pt": 2.04, "H–Cl": 2.27}, "neighbours": {"N": "2 H at 1.02 and 1.03 Å (107° apart), 1 C at 1.48 Å and 1 Pt at 2.04 Å (C–N–Pt 120°)", "H1, H2, H5 and H6": "1 C at 1.09 to 1.10 Å", "H3 and H4": "1 N at 1.02 to 1.03 Å, facing 1 Cl at 2.27 to 2.45 Å (N–H···Cl 143 to 162°)", "Pt": "2 N at 2.04 Å (95° apart) and 2 Cl at 2.34 Å [PtN₂Cl₂ square, angles 85 to 95°]", "C1": "2 H at 1.09 and 1.10 Å (107° apart) and 2 C at 1.51 Å (C–C–C 113°)", "C2": "2 H at 1.09 and 1.10 Å (108° apart), 1 N at 1.48 Å and 1 C at 1.51 Å (N–C–C 112°)", "Cl": "1 H at 2.27 Å (bonded to another atom) and 1 Pt at 2.34 Å"}, "shortest_distances_of_other_pairs_Å": {"Pt–Pt": 3.51}, "lowest_mixture_of_other_formulas": [{"formula": "NH4Cl", "space_group": "P-43m", "share_of_atoms": 0.667, "formation_energy_eV_per_atom": -0.706, "structure_is_from": "the Materials Project"}, {"formula": "CH4", "space_group": "I-43m", "share_of_atoms": 0.139, "formation_energy_eV_per_atom": -0.258, "structure_is_from": "the Materials Project"}, {"formula": "C", "share_of_atoms": 0.139}, {"formula": "Pt", "share_of_atoms": 0.056}], "energy_above_that_mixture_meV_per_atom": 139}, "measured": ["Measured at 296 K: a = 8.360 Å, b = 7.292 Å and c = 12.950 Å (Odoko and Okabe, Acta Crystallographica C, 2006; COD 2015264). The relaxed volume is 8.0% smaller. In the measured cell, the relaxed fractional coordinates put the farthest atom 0.53 Å from its measured place.", "Measured: volume 10.96 Å³/atom (296 K, diffraction)."], "structure": {"cell": {"a": 8.152, "b": 7.018, "c": 12.69}, "sites": [["N", "8e", 0.1692, 0.0951, 0.1319], ["H", "4d", 0.3834, 0.2888, 0.25], ["H", "4d", 0.4574, 0.6187, 0.25], ["H", "8e", 0.128, 0.0197, 0.0683], ["H", "8e", 0.1639, 0.2368, 0.1119], ["H", "8e", 0.3514, 0.6097, 0.6538], ["H", "8e", 0.4141, 0.094, 0.082], ["Pt", "4d", 0.001, 0.0695, 0.25], ["C", "4d", 0.4094, 0.1356, 0.25], ["C", "8e", 0.3432, 0.0454, 0.1503], ["Cl", "8e", 0.194, 0.5583, 0.1149]], "relaxed_in": "r²SCAN+rVV10", "before_relaxation": {"source": "a measured one from the Crystallography Open Database", "space_group": "Pbcm", "cell": {"a": 8.36, "b": 7.292, "c": 12.95}, "sites": [["N", "8e", 0.168, 0.064, 0.1357], ["H", "4d", 0.3852, 0.2169, 0.25], ["H", "4d", 0.4818, 0.5657, 0.25], ["H", "8e", 0.1313, 0.0011, 0.0808], ["H", "8e", 0.1705, 0.183, 0.1173], ["H", "8e", 0.3392, 0.6267, 0.6565], ["H", "8e", 0.3996, 0.0445, 0.0944], ["Pt", "4d", 0.0015, 0.0389, 0.25], ["C", "4d", 0.4035, 0.0855, 0.25], ["C", "8e", 0.3349, 0.0061, 0.1527], ["Cl", "8e", 0.1896, 0.5217, 0.1195]]}}, "notes_on_the_results": {"notes": ["DFT reaches this structure both by itself and after a learned potential has taken the relaxation's first steps. No distortion of lower symmetry was looked for, except any that an order of spins or orbitals brings, so the crystal may be unstable against one.", "Its volume ends 8% smaller than in the measured structure from which it began. The calculation leaves out thermal and zero-point expansion.", "The strongest bonds, judged by their lengths, form separate PtC₃N₂H₁₀Cl₂ groups, and the shortest contact between those is H–Cl at 2.27 Å. Between atoms other than H it is N–Cl at 3.26 Å.", "No moments survive from a start with parallel spins.", "The band gap is direct, at Γ."]}, "run_times": {"relaxation_and_ground_state": ["The learned potential PET-MAD, first guess at the structure, which DFT may not use (72 atoms): 20 s on 4 vCPUs (AMD EPYC).", "r²SCAN+rVV10 single point, 3 runs (72 atoms): from 12 s (12 k-points) to 22 s (18 k-points, spin-polarised) on 16 vCPUs (Intel Xeon), summing to 53 s.", "r²SCAN+rVV10 relaxation, 4 runs (72 atoms): from 19 s (8 k-points, 10 steps) to 35 s (18 k-points, 12 steps) on 16 vCPUs (Intel Xeon), summing to 1.7 min.", "r²SCAN+rVV10 single point with band energies, 2 runs (72 atoms, 18 k-points): 12 s (bands at 5 k-points) and 37 s (bands at 60 k-points) on 16 vCPUs (Intel Xeon).", "r²SCAN+rVV10+SOC single point with band energies (72 atoms, 12 k-points, bands at 12 k-points): 55 s on 16 vCPUs (Intel Xeon).", "Together these used 70 vCPU-minutes."]}}